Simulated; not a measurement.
{"formula": "Mn4Nb2O9", "space_group": "P-3c1", "property": "relaxed structure and ground state", "method": {"name": "PBE", "program": "dft", "in_general": "The crystal is relaxed with density functional theory in a plane-wave PAW code, using PBE, a GGA functional, with spin. DFT starts from a learned potential's guess (PET-MAD or PET-OMat) where that lies near the starting structure, and from the starting structure too where the guess goes far. A few collinear magnetic orders are tried wherever a moment survives, and the relaxation keeps the starting symmetry unless such an order lowers it. All this is at 0 K, for perfectly ordered crystals, without zero-point energy, spin–orbit coupling, a Hubbard U or long-range dispersion forces."}, "values": {"volume_Å3_per_atom": 11.69, "density_g_per_cm3": 5.2, "formation_energy_eV_per_atom": -1.984, "band_gap_eV": 1.42, "least_direct_gap_eV": 1.44, "magnetic_order": "antiferromagnetic", "net_spin_moment_μB_per_formula_unit": 0.0, "largest_atomic_spin_moment_μB": 3.96}, "structure": {"cell": {"a": 5.294, "c": 14.45}, "sites": [["Mn", "4d", "1/3", "2/3", 0.0161], ["Mn", "4d", "1/3", "2/3", 0.3], ["Nb", "4c", 0, 0, 0.142], ["O", "6f", 0.2827, 0, 0.25], ["O", "12g", 0.0216, 0.3367, 0.9149]], "relaxed_in": "PBE", "starting_structure": "a measured one from the Crystallography Open Database", "before_relaxation": {"space_group": "P-3c1", "cell": {"a": 5.329, "c": 14.315}, "sites": [["Mn", "4d", "1/3", "2/3", 0.019], ["Mn", "4d", "1/3", "2/3", 0.3034], ["Nb", "4c", 0, 0, 0.1426], ["O", "6f", 0.276, 0, 0.25], ["O", "12g", 0.028, 0.336, 0.914]]}}, "measured": ["Measured at an unlisted temperature: a = 5.329 Å and c = 14.315 Å (Rohweder and Müller-Buschbaum, Journal of the Less Common Metals, 1988; COD 2002395). The relaxed volume is 0.4% smaller. In the measured cell, the relaxed fractional coordinates put every atom within 0.05 Å of its measured place."], "notes_on_the_results": {"notes": ["Relaxed Mn₄Nb₂O₉: space group P-3c1, 30 atoms in the primitive cell, 11.69 Å³ per atom, 5.20 g/cm³", "Neighbours: Mn1 has 6 O (3 at 2.12 and 3 at 2.24 Å) [MnO₆ octahedron, angles 82 to 100°]. Mn2 has 6 O (3 at 2.04 and 3 at 2.38 Å) [MnO₆ octahedron, uneven bonds, angles 77 to 108°]. Nb has 6 O (3 at 1.91 and 3 at 2.16 Å) [NbO₆ octahedron, uneven bonds, angles 74 to 103°]. O1 has 2 Mn at 2.04 Å and 2 Nb at 2.16 Å. O2 has 1 Nb at 1.91 Å and 3 Mn (1 at 2.12, 1 at 2.24 and 1 at 2.38 Å). The shortest Mn–Mn distance is 3.09 Å, Nb–Nb 3.12 Å and Mn–Nb 3.17 Å.", "Formation energy: −1.984 eV per atom, from α-Mn (space group I-43m, taken as ferrimagnetic, unlike the real metal), bcc Nb (space group Im-3m) and O₂ molecules.", "Magnetism: antiferromagnetic, with no net moment. Spins are opposed in all of the Mn1–Mn1 pairs at 3.09 Å and in none of the Mn1–Mn2 pairs at 3.12 Å. The spins form alternating (100) layers, 1.5 to 3.1 Å apart. The moments within atomic spheres, whose radii are about 0.4 of each atom's shortest bond and so grow with it, are Mn1 ±3.96, Mn2 ±3.87 μB.", "This is the lowest state found from 52 collinear starts. On the structure relaxed from parallel spins, rougher runs with fewer k-points give the states these energies in meV per Mn, by the share of pairs that are opposed: this order (none of Mn1–Mn2 at 3.12 Å, all of Mn1–Mn1 at 3.13 Å and all of Mn2–Mn2 at 6.47 Å), −111; half of Mn1–Mn2 at 3.12 Å, all of Mn1–Mn1 at 3.13 Å and all of Mn2–Mn2 at 6.47 Å, −102; half of Mn1–Mn2 at 3.12 Å, all of Mn1–Mn1 at 3.13 Å and none of Mn2–Mn2 at 6.47 Å, −102; all of Mn1–Mn2 at 3.12 Å, all of Mn1–Mn1 at 3.13 Å and all of Mn2–Mn2 at 6.47 Å, −93; parallel, 0. With each relaxed and with the full k-points, this state lies 120 meV per Mn below parallel spins. The list leaves out further states, from −93 up.", "Band gap (PBE): 1.42 eV, indirect, from Γ to M. The least direct gap is 1.44 eV, at M."]}, "run_times": {"this_calculation": ["The learned potential PET-OMat, first guess at the structure, which DFT may not use (30 atoms): 15 s on 4 vCPUs (Intel Xeon).", "PBE single point, 46 runs (30 atoms, spin-polarised): from 8 s to 36 s (both of those: 50 k-points, light settings) on 4 vCPUs, summing to 16 min.", "PBE single point, 11 runs (spin-polarised): from 8 s (30 atoms, 144 k-points) to 45 s (60 atoms, 36 k-points, light settings) on 16 vCPUs (AMD EPYC), summing to 3.8 min.", "PBE relaxation, 2 runs (30 atoms, spin-polarised): 11 s (36 k-points, 7 steps) and 14 s (72 k-points, 6 steps) on 16 vCPUs (AMD EPYC).", "PBE single point with band energies, 2 runs (30 atoms, 144 k-points, spin-polarised): 15 s (bands at 11 k-points) and 24 s (bands at 48 k-points) on 16 vCPUs (AMD EPYC).", "Together these used 2.4 vCPU-hours."]}}